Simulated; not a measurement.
{"formula": "BeS", "space_group": "P6_3mc", "property": "elastic stiffness", "method": {"name": "r²SCAN, from the stresses under strains of about 1% with the atoms relaxed, at 0 K", "program": "dft", "known_error": "In our tests of r²SCAN on semiconductors and insulators without moments, the bulk modulus was typically 6% from the measured one (167 crystals), and the shear modulus 4%, mostly too high (57)."}, "notes": ["The constants are the independent ones, in Voigt's notation, with x along a and y in the plane of a and b.", "The first three moduli are a polycrystal's, as Hill's means of Reuss's and Voigt's bounds, and they give the sound speeds and the Debye temperature. The hydrostatic bulk modulus is a single crystal's, in the limit of zero pressure. The minimum conductivity is Cahill's estimate of what vibrations alone would carry in the same solid fully disordered, at high temperature, and isn't the crystal's.", "An elastically stable crystal can still have unstable vibrations.", "The remaining notes are on the crystal's structure and ground state.", "The gap in r²SCAN is typically 20 to 30% too narrow, by our tests."], "values": {"bulk_modulus_GPa": 97.1, "shear_modulus_GPa": 69.0, "young_modulus_GPa": 167, "poisson_ratio": 0.21, "elastically_stable": true, "elastic_constants_GPa": {"C11": 196, "C12": 55.3, "C13": 36.3, "C33": 226, "C44": 58.2}, "density_g_per_cm3": 2.36, "hydrostatic_bulk_modulus_GPa": 97.1, "bulk_modulus_bounds_GPa": [97.1, 97.1], "shear_modulus_bounds_GPa": [68.0, 70.1], "universal_anisotropy_index": 0.15, "bulk_over_shear_modulus": 1.41, "young_moduli_along_x_y_z_GPa": [178, 178, 215], "linear_compressibilities_along_x_y_z_per_TPa": [3.5, 3.5, 3.3], "longitudinal_sound_speed_km_per_s": 8.95, "transverse_sound_speed_km_per_s": 5.41, "mean_sound_speed_km_per_s": 5.98, "debye_temperature_K": 731, "minimum_lattice_thermal_conductivity_W_per_m_K": 1.9}, "measured": ["Measured on BeS (F-43m): bulk modulus 105 GPa.", "Measured on BeS (cubic, F-43m): density 2.36 g/cm³ (298 K).", "Measured on BeS (ZnS type, F-43m): density 2.36 g/cm³."], "structure": {"cell": {"a": 3.434, "c": 5.661}, "sites": [["Be", "2b", "1/3", "2/3", 0], ["S", "2b", "1/3", "2/3", 0.374]], "relaxed_in": "r²SCAN", "starting_structure": "a calculated one from the Alexandria database"}, "ground_state": {"method": "r²SCAN", "program": "dft", "energy_above_hull_meV_per_atom": 8, "magnetic_order": "none"}, "notes_on_the_results": {"notes": ["The remaining notes are on the crystal's structure and ground state.", "The crystal lies 8 meV per atom above another structure of this formula, a measured one (COD 9008836) in space group F-43m."]}, "run_times": {"this_property": ["r²SCAN relaxation in a fixed cell for the elastic constants, 4 runs (4 atoms, 405 k-points, 3 steps): 6 to 11 s each on 4 vCPUs (AMD EPYC), summing to 33 s."]}}